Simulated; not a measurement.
{"formula": "YTa7O19", "space_group": "P-6c2", "property": "lattice thermal conductivity", "of": {"temperature_K": 600}, "method": {"name": "the phonons' Boltzmann equation with three-phonon, four-phonon and isotope scattering, and wave-like tunnelling between branches, on forces from r²SCAN", "program": "The DFT code, phono3py 4.13 and FourPhonon 1.3, with our own scripts for the force constants", "known_error": "In our tests near 300 K, some in PBEsol, crystals that were too anharmonic for this method or had imaginary modes came out at 0.3 to 4 times the measured value."}, "notes": ["The crystal is taken as perfectly ordered, and any mixing of its elements on one kind of site, as in a solid solution, would usually lower the conductivity, and greatly if their masses differ widely.", "An element's sites are numbered in the order in which the structure lists them.", "Wavevectors q are in the reciprocal axes of the conventional cell.", "The values leave out spin–orbit coupling.", "The remaining notes are on the crystal's structure and ground state.", "In a wide-gap oxide of Ti, V, Nb, Ta, Mo or W, the gap in r²SCAN is typically 0 to 15% below the measured edge of absorption, by our tests.", "With spin–orbit coupling a gap in r²SCAN is usually too narrow, so it needn't be nearer the real one than the gap without."], "caution": "Some of these results are doubtful; see the notes after them.", "values": {"conductivity_W_per_m_K": null}, "structure": {"cell": {"a": 6.211, "c": 19.904}, "sites": [["Y", "2a", 0, 0, 0], ["Ta", "2c", "1/3", "2/3", 0], ["Ta", "12l", 0.0268, 0.3334, 0.1557], ["O", "4g", 0, 0, 0.1312], ["O", "4h", "1/3", "2/3", 0.1663], ["O", "6k", 0.0447, 0.2899, 0.25], ["O", "12l", 0.0965, 0.378, 0.0559], ["O", "12l", 0.4205, 0.087, 0.6533]], "relaxed_in": "r²SCAN", "starting_structure": "a calculated one from the Materials Project"}, "ground_state": {"method": "r²SCAN", "program": "dft", "energy_above_hull_meV_per_atom": 0, "magnetic_order": "none"}, "notes_on_the_results": {"notes": ["The conductivity isn't settled, since at 600 K the calculated widths of its phonons are on average 10.8% of their frequencies, and we trust this perturbation theory only up to 8%. Without four-phonon scattering, whose calculated rates are unsure once they are so high, the mean width would be 6.7%. The fitted force constants give no imaginary phonon.", "The solution itself came to 1.67 W/(m K), as a mean over directions. That and the figures below may be far off, and count as no values. In our tests, crystals that were too anharmonic mostly came out at 0.4 to 0.9 times their measured conductivities, but CuI at 4 times. The force constants were fitted to the forces in 26 randomly displaced supercells, with Born charges found by perturbation theory with r²SCAN.", "By direction, the solution came to 1.43 W/(m K) in the plane of a and b, and 2.15 along c.", "The heat capacity is 3.08 MJ/(m³ K). In displacements as large as classical thermal motion's, the cubic forces are 17% of the harmonic ones. The strongest bonds set that figure, which says little of a loosely held atom. Over all the modes, most of which carry little heat, the phonons' widths are on average 10.8% of their frequencies, and would be 6.7% without four-phonon scattering. Four-phonon collisions make 23% of the scattering of those that carry the heat.", "Half of the heat is carried by phonons below 38 cm⁻¹, and nine tenths below 317, in a spectrum that reaches 988. Half is carried by free paths of over 5.9 nm, in modes that hold 0.25% of the heat capacity. Half is carried by phonons that are faster than 2.6 km/s, and half by those that live longer than 2.2 ps. These medians follow whichever modes still carry the heat, so more scattering can raise them.", "By frequency, in steps of 100 cm⁻¹ from zero, the shares of the heat are 74, 12, 3, 3, 2 and 2%, with 3% above 600. By branch, counted from the lowest at each wavevector, the first 6 carry 20, 27, 5, 3, 7 and 1%, and the other 156 together 37%.", "These are the 8 modes with the largest shares of the heat on this mesh of 75 wavevectors, each with its number of equivalent wavevectors, its frequency, speed and lifetime, and their joint share: branch 2 at q = (0, 0, 1/3), ×2, 17 cm⁻¹, 2.9 km/s, 72 ps, 12.6%; branch 1 at q = (0, 0, 1/3), ×2, 17 cm⁻¹, 2.9 km/s, 72 ps, 12.6%; branch 2 at q = (1/5, 0, 0), ×6, 36 cm⁻¹, 2.6 km/s, 7.7 ps, 9.0%; branch 5 at q = (0, 0, 1/3), ×2, 37 cm⁻¹, 6.5 km/s, 6.2 ps, 5.5%; branch 1 at q = (1/5, 0, 1/3), ×12, 38 cm⁻¹, 3.2 km/s, 1.8 ps, 5.4%; branch 2 at q = (1/5, 0, 1/3), ×12, 44 cm⁻¹, 2.8 km/s, 2.3 ps, 4.9%; branch 3 at q = (0, 0, 1/3), ×2, 32 cm⁻¹, 2.5 km/s, 16 ps, 2.8%; branch 4 at q = (0, 0, 1/3), ×2, 32 cm⁻¹, 2.5 km/s, 16 ps, 2.8%. The modes nearest Γ also stand for the longer waves that the mesh misses, so their shares, and those of the lowest frequencies, depend on the mesh. The four-phonon rates are sampled at random, so the lifetime and share of a mode that is scattered mostly that way can be far off.", "It would be 17% higher without four-phonon scattering, 1% higher with one isotope of each element, and the same by relaxation times. Tunnelling between modes gives 60% of it, or 1.00 W/(m K), which is left out of the shares of the heat above. In grains of 100 nm, whose walls scatter every phonon, it is 1.52 W/(m K), or 91% as much. That includes 1.00 W/(m K) of tunnelling, which was calculated again with the walls' scattering added to the modes' widths. Of the heat in those grains, tunnelling aside, half is carried below 55 cm⁻¹ and nine tenths below 395, and the lowest three branches carry 41%. With tunnelling, the conductivity within such a grain is 1.40 W/(m K) along a, 1.40 along b and 1.77 along c. Tunnelling isn't calculated again for the mean values without four-phonon scattering and with one isotope of each element, but is held at 1.00 W/(m K).", "By the fitted force constants, the lowest optical mode at Γ is 42 cm⁻¹, moving the atoms mostly perpendicular to c, with 84% of its kinetic energy on Ta (73% on Ta2 and 11% on Ta1) and 11% on O; and the lowest mode of the waves that double the cell, at A, is 25 cm⁻¹, moving the atoms mostly perpendicular to c, with 79% of its kinetic energy on Ta (69% on Ta2 and 10% on Ta1) and 17% on O. Under 40 cm⁻¹ the fit can be off by tens of cm⁻¹, and can hide a weak instability. A mode can be low because its atoms are heavy, so these shares needn't show which atom is held most loosely.", "At 600 K its phonons are strongly damped. Heat then also shifts their frequencies, which is left out, and can change the value by a third or more.", "A separate calculation of its harmonic spectrum, by frozen waves, found no imaginary mode at its own wavevectors.", "The remaining notes are on the crystal's structure and ground state.", "The ground state's band edges weren't searched for again with spin–orbit coupling, so its gap with that may be too wide."]}, "run_times": {"this_property": ["Drawing of randomly displaced supercells: 7 s on 4 vCPUs (Intel Xeon).", "r²SCAN single point, 20 runs: from 64 s (216 atoms, 2 k-points) to 4.7 min (270 atoms, 2 k-points) on 4 vCPUs, summing to 42 min.", "r²SCAN single point, 8 runs: from 22 s (216 atoms, 2 k-points) to 80 s (270 atoms, 3 k-points) on 16 vCPUs, summing to 6.8 min.", "r²SCAN single point (270 atoms, 2 k-points): 4 s on one H100 GPU.", "r²SCAN single point (270 atoms, 3 k-points): 78 s on 16 vCPUs (AMD EPYC).", "r²SCAN DFPT permittivity and Born charges with their ground state (54 atoms, 32 k-points, further k-points of its own for the field's response): 34 s on 16 vCPUs (AMD EPYC).", "phono3py and FourPhonon, phonon Boltzmann transport with three-phonon scattering and randomly sampled four-phonon processes, after a fit of force constants to given forces (54 atoms, 75 three-phonon q-points): 9.2 min on 16 vCPUs (AMD EPYC).", "Together these used 7.6 vCPU-hours and 4 s of an H100."]}}